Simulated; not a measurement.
{"formula": "MgS", "space_group": "R3m", "property": "point defect", "of": {"defect": "F on S's site", "site": ["S", "3a", 0, 0, 0.5282]}, "method": {"name": "r²SCAN supercell at one k-point, searched from several starting structures in PBEsol, corrected for its size, and set against HSE06's band edges", "program": "VASP 6.6.1, with our DFT code for the band edges and the permittivity, and pydefect 0.10.1 for the correction"}, "notes": ["Aligned by the mean electrostatic potential, HSE06's valence-band top lies 0.44 eV below r²SCAN's, and its conduction-band bottom 0.04 eV below r²SCAN's, whose gap is 4.13 eV with the supercell's settings. Unless it is said below, a deep level stays put while those edges move, so its depth changes by that edge's shift.", "The remaining notes are on the crystal's structure and ground state.", "The gap in r²SCAN is typically 20 to 30% too narrow, by our tests."], "caution": "Some of these results are doubtful; see the notes after them.", "values": {"host_band_gap_eV": 4.53, "stable_charges": [1, 0, -1], "transition_levels": [{"charges": "+1/0", "above_valence_band_eV": 3.7, "below_conduction_band_eV": 0.83}, {"charges": "0/-1", "above_valence_band_eV": 3.98, "below_conduction_band_eV": 0.55}], "formation_energy_with_fermi_level_at_valence_band_top_eV": {"+1": -1.7, "0": 2.0, "-1": 5.99}, "formation_energy_with_fermi_level_in_mid_gap_eV": 0.57, "growth_for_these_energies": {"favours_the_defect": "most", "chemical_potentials_from_elements_at_0_K_eV": {"F": -5.75, "S": -3.3}, "in_equilibrium_with": ["elemental Mg", "solid MgF₂ from the Materials Project"]}, "unpaired_electrons": {"+1": 0, "0": 1, "-1": 0}, "capture_of_a_carrier": {"charge_before": 0, "captures": "hole", "zero_phonon_line_eV": 3.7, "relaxation_energy_eV": 1.16, "mean_phonon_energy_meV": 32, "huang_rhys_factor": 36.9, "classical_barrier_to_nonradiative_capture_eV": 1.39, "emission_peak_if_radiative_eV": 2.54, "emission_width_at_300_K_eV": 0.61}}, "structure": {"cell": {"a": 4.019, "c": 29.198}, "sites": [["Mg", "3a", 0, 0, 0], ["Mg", "3a", 0, 0, 0.2217], ["Mg", "3a", 0, 0, 0.4442], ["S", "3a", 0, 0, 0.084], ["S", "3a", 0, 0, 0.306], ["S", "3a", 0, 0, 0.5282]], "relaxed_in": "r²SCAN", "starting_structure": "a calculated one from the Alexandria database"}, "ground_state": {"method": "r²SCAN", "program": "our DFT code", "energy_above_hull_meV_per_atom": 26, "magnetic_order": "none"}, "notes_on_the_results": {"notes": ["Charges from +1 to −1 were calculated, in a supercell of 48 atoms whose images lie 10.6 Å apart. There, at one mean-value k-point, away from Γ, VASP relaxed 14 defect structures with PBEsol, and then, with r²SCAN, the best at each charge that the defect held. A relaxation stops, often at its first step in the second functional, once it is predicted to gain under 4 meV more in the first or 8 meV in the second, and that gain is counted. One that runs out of steps may have up to 50 meV left. The size correction (after Kumagai and Oba) uses a static permittivity of 6.2 to 6.5 by axis. Of three sites it is on the one that is lowest at a charge of +1, by 0.03 and 0.07 eV in PBEsol. Its other charges were started only there, and on another site its levels may differ.", "At a charge of +1, it has 3 Mg at 2.13 to 2.16 Å, where S had 4 Mg at 2.45 Å (of which 1 Mg is now 4.08 Å away), and lies 0.5 Å off the site, and one Mg atom has moved 1.1 Å away from the defect's site. At a charge of 0, with one unpaired electron and 37% of the atoms' spin on one Mg and one F, it has 3 Mg at 2.06 to 2.10 Å, where S had 4 Mg at 2.45 Å (of which 1 Mg is now 3.37 Å away), and lies 0.9 Å off the site. At a charge of −1, it has 3 Mg at 2.00 to 2.09 Å, where S had 4 Mg at 2.45 Å (of which 1 Mg is now 3.54 Å away), and lies 1.4 Å off the site.", "At a charge of 0 the defect can capture a hole from the valence-band top, which frees 3.70 eV. The atoms then move, by 9.0 amu^½ Å in mass-weighted distance, and give 1.16 eV to phonons, so the emission peaks at 2.54 eV. Of that relaxation, 0.26 eV is the correction for the cell's size, mostly for the ions' polarisation beyond it. The motion and its forces are only those within the cell. By the forces that set off that motion, the phonons' mean energy is 32 meV, and so the Huang–Rhys factor is 37. That makes the band 0.45 eV wide at half its height in the cold, and 0.61 eV at 300 K. The two states' parabolas cross 1.4 eV up, which is the classical barrier to capture without light. Any error in HSE06's gap passes into these energies. Stiff modes rule the phonons' mean energy, so the Huang–Rhys factor is a lower bound. The hole is taken from its band's edge, though by this method it first traps itself in this crystal, by 0.32 eV, which would lower the zero-phonon line by as much. In our tests in GaN, this method's emission peaks were 0.15 to 0.9 eV too low.", "F₂ is taken as no richer than at 1000 K and 1 bar, and all else is at 0 K. With the Fermi level less than 1.70 eV above the valence-band top its energy is below zero, so it would form until it had pushed the Fermi level back.", "Only the nearest neighbours are listed, so longer bonds may be left out. HSE06 often makes so wide a gap too narrow, by a few tenths of an eV or, in the widest, by over 2 eV, so levels may lie further from one edge or both than is given, and one just inside the true gap may be missed. The edges' error also passes into the formation energies of charged states, and of those with a shallow or localised carrier.", "The remaining notes are on the crystal's structure and ground state.", "The crystal lies 26 meV per atom above another structure of this formula, a measured one (COD 9008672) in space group Fm-3m."], "on_the_method": {"known_error": "Twenty donors' levels were 0.15 eV from measured ones on average, but the seven deeper than 0.1 eV were 0.4 off and the worst 1.4; formation energies were 0.5 eV off for Schottky and Frenkel pairs, nearly all in halides, and a like calculation of neutral oxygen vacancies was 0.8 eV off."}}, "run_times": {"this_property": ["Our DFT code, r²SCAN single point (6 atoms, 100 k-points): 4 s on 4 vCPUs (AMD EPYC).", "Our DFT code, HSE06 single point with band energies (6 atoms, 49 k-points, bands at 1 k-point): 17 s on 16 vCPUs (AMD EPYC).", "Our DFT code, r²SCAN single point with band energies (6 atoms, 147 k-points, bands at 4 k-points): 5 s on 4 vCPUs (AMD EPYC).", "Our DFT code, r²SCAN DFPT Γ-point phonons, permittivity and Born charges with their ground state (6 atoms, 100 k-points, further k-points of its own for the field's response): 11 s on 16 vCPUs (AMD EPYC).", "pydefect, finite-size charge corrections, 14 runs: 2 to 3 s each on 4 vCPUs, summing to 29 s.", "Its runs, timed or not, include those on the perfect crystal, and any on an element, but not those behind its hull of competing phases."]}}